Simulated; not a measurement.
{"formula": "Ag2TeSe2S", "space_group": "Cc", "property": "spin–orbit splittings at the band edges", "method": {"name": "r²SCAN with spin–orbit coupling", "program": "dft", "known_error": "In our tests on 11 semiconductors with no atom heavier than tellurium, r²SCAN's split-off energies were typically 5% under the measured ones (in Carrier and Wei, arXiv:cond-mat/0403409), while its gaps are usually too narrow, and its spin splittings have had only one test against measurement (Sakano et al., arXiv:1205.3005)."}, "notes": ["The bands, and so the gap, were made self-consistent with spin–orbit coupling, with no atom moved.", "Coordinates of k are in the reciprocal axes of the conventional cell.", "The remaining notes are on the crystal's structure and ground state.", "r²SCAN+rVV10 puts Cu's and Ag's filled d levels too high, so such a compound's gap is typically 0.6 to 1.1 eV too narrow, and can close."], "caution": "Some of these results are doubtful; see the notes after them.", "structure": {"cell": {"a": 6.983, "b": 11.809, "c": 7.485, "beta": 113.1}, "sites": [["Ag", "4a", 0, 0.0753, 0], ["Ag", "4a", 0.0238, 0.2635, 0.5099], ["Te", "4a", 0.4996, 0.0958, 0.4971], ["Se", "4a", 0.2488, 0.3889, 0.8168], ["Se", "4a", 0.2507, 0.0569, 0.7851], ["S", "4a", 0.2896, 0.2554, 0.3453]], "relaxed_in": "r²SCAN+rVV10", "starting_structure": "a calculated one from the Open Quantum Materials Database"}, "values": {"r²SCAN_gap_without_the_coupling_eV": 0.76, "r²SCAN_gap_with_the_coupling_eV": 0.72, "valence_top_at": "Γ", "conduction_bottom_at": "near k = (0.04, 0, −0.07)", "valence_spin_splitting_meV": 0, "valence_spin_splitting_coefficient_α_eV_Å": 0.21, "conduction_spin_splitting_meV": 36, "conduction_spin_splitting_coefficient_α_eV_Å": 0.52}, "ground_state": {"method": "r²SCAN+rVV10", "program": "dft", "energy_above_hull_meV_per_atom": 3, "magnetic_order": "none"}, "notes_on_the_results": {"notes": ["r²SCAN's gap with the coupling, 0.72 eV, is well under HSE06's with spin–orbit coupling, 1.25, which can make the spin splittings many times too large.", "Without the coupling, neither edge is a threefold level that lies clear of the other bands, so no split-off energy is given.", "Spins at the valence edge: the band's two branches lie within 1 meV of each other. Near Γ they part by 2αk, with a linear coefficient α of 0.21 eV Å along [0 1 0] and next to nothing across it. The spins keep mostly to one axis, roughly along [3 0 −1]. Their component along it makes up 97% of their squared length, with each direction of k weighted by its splitting squared. Rashba's pattern makes up 66% of the spins' squared length, with the same weights.", "Spins at the conduction edge: the band's two branches lie 36 meV apart. The edge lies 0.063 Å⁻¹ from Γ, where time reversal makes them meet, and 13 meV lower than the band there. Near Γ they part by 2αk, with a linear coefficient α of 0.52 eV Å along [0 1 0], 0.33 roughly along [0 0 1], and next to nothing at right angles to both. The edge's offset is partly in a direction with less splitting, and parts the levels only as 0.038 Å⁻¹ would at the largest α. The spins mix Rashba's pattern with Dresselhaus's. Their component along any one axis makes up at most 73% of their squared length, with each direction of k weighted by its splitting squared. Rashba's pattern makes up 44% of the spins' squared length, with the same weights.", "The remaining notes are on the crystal's structure and ground state.", "The crystal's relaxation moved far from the starting structure."]}, "run_times": {"this_property": ["r²SCAN single point, 2 runs (12 atoms): 15 s (32 k-points) and 38 s (135 k-points) on 4 vCPUs (AMD EPYC).", "r²SCAN single point with band energies (12 atoms, 84 k-points, bands at 150 k-points): 37 s on 16 vCPUs (AMD EPYC).", "r²SCAN single point with band energies (12 atoms, 84 k-points, bands at 5 k-points): 35 s on 4 vCPUs (AMD EPYC).", "r²SCAN+SOC single point with band energies (12 atoms, 63 k-points, with a search for the band edges over many further k-points): 88 s on 16 vCPUs (AMD EPYC).", "Together these used 39 vCPU-minutes."]}}